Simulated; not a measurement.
{"formula": "Mg2CrH6", "space_group": "Fm-3m", "property": "optical response and colour of a metal", "method": {"name": "r²SCAN", "program": "dft", "known_error": "In our tests on 21 metals, its reflectance near 633 nm missed the measured one by 4 percentage points in the median, but by 19 to 28 in copper, TiN and AuAl₂, and in an earlier test by 38 in VN."}, "notes": ["The spectrum is that of independent particles, without local fields or spin–orbit coupling. The free electrons' damping isn't calculated, but taken as 0.1 eV. The transitions between bands are smeared by 0.1 eV, and their lifetimes, which would smooth peaks and dips, are left out.", "A reflectance is a flat surface's at normal incidence, and the colour is that of its mirror reflection in daylight. They and ε are means over polarisations. The film is free-standing and has that mean ε, and the sunlight is AM1.5G. The sphere is far smaller than the wavelength, and a value for a range is a mean over photon energy. The dip is the lowest clear local minimum from 390 to 750 nm, and its place is only rough.", "These are the figures of the magnetic order that is given, and can change much with that order. The plasma energy and colour can be far off if the moments are false.", "The lowest plasmon is taken as the first energy at which ε₁ rises through zero with an ε₂ under 2, or under 5 if that zero is sharp. The strongest peak of energy loss can lie far higher.", "The remaining notes are on the crystal's structure and ground state.", "r²SCAN can give a metal moments that are too large, or that the real one lacks, and can choose the wrong order."], "structure": {"cell": {"a": 6.611}, "sites": [["Mg", "8c", 0.25, 0.25, 0.25], ["Cr", "4a", 0, 0, 0], ["H", "24e", 0.2512, 0, 0]], "relaxed_in": "r²SCAN", "starting_structure": "a calculated one from the Alexandria database"}, "values": {"unscreened_plasma_energy_of_free_electrons_eV": 3.34, "lowest_plasmon_eV": 1.61, "interband_onset_eV": null, "width_of_clear_window_above_plasmon_eV": 1.32, "reflectance_percent": {"450 nm": 15, "550 nm": 8, "633 nm": 3, "650 nm": 2}, "permittivity_at_633_nm": {"ε1": 2.0, "ε2": 0.15}, "dip_in_reflectance": {"wavelength_nm": 700, "reflectance_percent": 0}, "interband_ε2": {"0.5 eV": 7.9, "0.75 eV": 1.0, "1 eV": 0.23, "1.25 eV": 0.06, "1.5 eV": 0.02, "2 eV": 0.0, "3 eV": 1.8, "5 eV": 2.2}, "colour_CIELAB": {"L*": 33, "a*": -4, "b*": -22, "C*": 22}, "sunlight_absorbed_by_an_opaque_piece_percent": 58, "daylight_through_a_10_nm_film_percent": 97, "absorption_of_a_small_sphere_in_water_um2_per_um3": {"400 to 700 nm": 1.9, "700 to 1350 nm": 32}, "mean_interband_ε2_from_800_to_2500_nm": 0.93}, "ground_state": {"method": "r²SCAN", "program": "dft", "energy_above_hull_meV_per_atom": 55, "magnetic_order": "ferromagnetic"}, "notes_on_the_results": {"notes": ["With the transitions between bands, the lowest plasmon lies at 1.61 eV, where the mean ε₁ rises through zero and ε₂, with the free electrons' part, is 0.28.", "Up to 8 eV, the mean ε₂ of the transitions between bands has local peaks of 4.1 at 3.2 eV and 9.3 at 7.6 eV. It is already over 1 at 0.3 eV, the lowest energy that is looked at, so no onset is given. But it falls under 1 higher up. Counting only energies below 5 eV, it stays there longest from 0.76 eV, and that stretch ends at 2.92 eV. It stays under 1 from the plasmon up to 2.92 eV, which is a clear window of 1.32 eV.", "Between 0.5 and 5 eV, a small sphere of it in water absorbs with its most prominent peak at 1.26 eV, where its cross-section for each volume is 222 μm² per μm³ and ε is −3.6 + 0.61i. The sphere's plasmon needs ε₁ near −3.5 and a small ε₂."]}, "run_times": {"this_property": ["r²SCAN single point with independent-particle optics (9 atoms, 11×11×11 k-mesh, 53 bands, k·p interpolation between the k-points, spin-polarised): 18 s on 4 vCPUs (AMD EPYC)."]}}